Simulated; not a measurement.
{"formula": "AgInTe2", "space_group": "I-42d", "property": "point defect", "of": {"defect": "Sn on In's site"}, "method": {"name": "HSE06 supercell at one k-point, with the atoms held where r²SCAN+rVV10 left them after a search in PBEsol, and corrected for its size", "program": "VASP 6.6.1, with our DFT code for the band gap and the permittivities, and pydefect 0.10.1 for the correction", "known_error": "Twenty donors' levels were 0.13 eV from measured ones on average, but the eight deeper than 0.1 eV were 0.3 off and the worst 1.2."}, "notes": ["Charges from +1 to −1 were calculated, in a supercell of 48 atoms whose images lie 12.1 Å apart. There, at one mean-value k-point, away from Γ, VASP relaxed nine defect structures with PBEsol, and then, with r²SCAN+rVV10, the best at each charge that the defect held. A relaxation stops, often at its first step in the second functional, once it is predicted to gain under 4 meV more in the first or 8 meV in the second, and that gain is counted. One that runs out of steps may have up to 50 meV left. The size correction (after Kumagai and Oba) uses a static permittivity of 11.9 to 12.6 by axis.", "Only the nearest neighbours are listed, so longer bonds may be left out.", "The remaining notes are on the crystal's structure and ground state.", "r²SCAN+rVV10 puts Cu's and Ag's filled d levels too high, so such a compound's gap is typically 0.6 to 1.1 eV too narrow, and can close.", "With spin–orbit coupling a gap in r²SCAN+rVV10 is usually too narrow, so it needn't be nearer the real one than the gap without."], "structure": {"cell": {"a": 6.476, "c": 12.758}, "sites": [["Ag", "4a", 0, 0, 0], ["In", "4b", 0, 0, 0.5], ["Te", "8d", 0.2457, 0.25, 0.125]], "relaxed_in": "r²SCAN+rVV10", "starting_structure": "a measured one from the Crystallography Open Database"}, "values": {"host_band_gap_eV": 0.99, "stable_charges": [1, 0], "transition_levels": [{"charges": "+1/0", "above_valence_band_eV": 0.87, "below_conduction_band_eV": 0.12}]}, "ground_state": {"method": "r²SCAN+rVV10", "program": "our DFT code", "energy_above_hull_meV_per_atom": 0, "magnetic_order": "none"}, "notes_on_the_results": {"notes": ["VASP then ran HSE06 on three of the defect's structures and on the perfect cell, with the atoms held. Those are the states that were stable in r²SCAN or might become so, and the hybrid hasn't tested any other charge. The valence-band top is the perfect cell's highest level, moved by r²SCAN's step from its k-point to the true top, and the gap of 1.0 eV is HSE06's by our DFT code. These values leave out spin–orbit coupling, which narrows the ground state's gap by 0.19 eV.", "As the Fermi level rises through the gap, the defect's charge goes from +1 to 0. (+1/0) lies 0.87 eV above the valence-band top and 0.12 eV below the conduction-band bottom. No negative state was found to be stable in the gap (though the crossing (0/−1) lies only 0.16 eV inside the conduction band).", "Counting from the valence-band top, the study from r²SCAN+rVV10's energies, in the same gap, has (+1/0) at 0.79 eV.", "At a charge of +1, it has 4 Te at 2.80 Å, where In had 4 Te at 2.81 Å. At a charge of 0, with one unpaired electron and 82% of the atoms' spin on one Sn and four Te, it has 4 Te at 2.91 Å, where In had 4 Te at 2.81 Å."]}, "run_times": {"this_property": ["Our DFT code, r²SCAN single point, 2 runs (8 atoms): 7 s (32 k-points) and 9 s (147 k-points) on 4 vCPUs (Intel Xeon 6975P-C).", "Our DFT code, r²SCAN single point with band energies, 3 runs (8 atoms): from 8 s (5×5×5 k-mesh, bands at 3 k-points) to 17 s (5×5×5 k-mesh, bands at 61 k-points) on 4 vCPUs, summing to 37 s.", "Our DFT code, HSE06 single point, 2 runs (8 atoms, 75 k-points): 43 to 45 s each on 16 vCPUs (AMD EPYC).", "Our DFT code, r²SCAN DFPT Γ-point phonons, permittivity and Born charges with their ground state (8 atoms, 147 k-points, 147-point k-mesh for the density and further k-points of its own for the field's response): 68 s on 16 vCPUs (AMD EPYC).", "pydefect, finite-size charge corrections, 15 runs: 2 to 3 s each on 4 vCPUs (AMD EPYC), summing to 39 s.", "Its runs, timed or not, include those on the perfect crystal, and the semilocal search for the defect's structures."]}}